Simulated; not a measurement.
{"formula": "Rb2SiF6", "space_group": "Fm-3m", "property": "surface energy and band edges", "of": {"face": "(3 3 1)", "termination": "2 F, with Rb at 0.69 Å beneath it as cut"}, "method": {"name": "r²SCAN on a slab, with HSE06 for the band edges that are marked so", "program": "dft", "known_error": "In our tests on ten faces, ionisation energies were on average 0.4 eV off in HSE06 and 0.8 in r²SCAN, and up to 1.1 and 1.7 too low (MgO), and seven faces' affinities 0.3 and 0.4 eV off on average, and up to 0.9 and 1.2; the surface energy is untested."}, "notes": ["The band edges are the crystal's own, and leave out the face's states in the gap.", "The cut isn't flat, but goes round some atoms.", "The cut breaks 23.4 Rb–F (3.00 Å) bonds per nm², for the two new faces together.", "The slab is bare and stoichiometric. A learned potential (PET-OMat) chose its cut and starting positions, from which r²SCAN relaxed it, with its middle held. A reconstruction may have been missed.", "The remaining notes are on the crystal's structure and ground state.", "The gap of a halide in r²SCAN is typically 25 to 35% too narrow, by our tests."], "caution": "Some of these results are doubtful; see the notes after them.", "values": {"surface_energy_J_per_m2": 0.2, "ionisation_energy_eV": 8.7, "electron_affinity_eV": 0.42, "ionisation_energy_hse06_eV": 9.87, "electron_affinity_hse06_eV": 0.29, "filled_surface_states_above_valence_top_eV": 0.45, "tensile_surface_stress_averaged_over_directions_N_per_m": 0.1, "outer_atoms_move_out_from_slab_middle_A": {"F": -0.11}}, "structure": {"cell": {"a": 8.406}, "sites": [["Rb", "8c", 0.25, 0.25, 0.25], ["Si", "4a", 0, 0, 0], ["F", "24e", 0.202, 0, 0]], "relaxed_in": "r²SCAN", "starting_structure": "a calculated one from the Materials Project", "slab": {"atoms": 81, "thickness_A": 17.4, "surface_cell": {"a": 5.94, "b": 13.29, "gamma": 77.1}}}, "ground_state": {"method": "r²SCAN", "program": "dft", "energy_above_hull_meV_per_atom": 0, "magnetic_order": "none"}, "notes_on_the_results": {"notes": ["The gap is wider than any in our tests, so the band edges may be off by more than in those."]}, "run_times": {"this_property": ["The learned potential PET-OMat, first guess at the structure, which DFT may not use (9 atoms): 9 s on 4 vCPUs (AMD EPYC).", "The learned potential PET-OMat, screening and relaxations of candidate slabs, 3 runs (at most 128 atoms): from 51 s (1 face) to 5.3 min (9 faces) on 16 vCPUs (AMD EPYC), summing to 7.9 min.", "r²SCAN relaxation in a fixed cell, 6 runs (cell with vacuum): from 9 s (27 atoms, 9 k-points, 3 steps) to 30 s (81 atoms, 9 k-points, 7 steps) on 16 vCPUs (AMD EPYC), summing to 1.9 min.", "r²SCAN single point, 9 runs: from 6 s (9 atoms, 80 k-points) to 38 s (36 atoms, 12 k-points, cell with vacuum) on 4 vCPUs, summing to 3.0 min.", "r²SCAN single point, 3 runs (cell with vacuum): from 19 s (54 atoms, 12 k-points) to 44 s (81 atoms, 8 k-points) on 16 vCPUs (AMD EPYC), summing to 85 s.", "r²SCAN single point with band energies, 3 runs (cell with vacuum): from 21 s (45 atoms, 16 k-points, bands at 12 k-points) to 1.8 min (81 atoms, 8 k-points, bands at 18 k-points) on 16 vCPUs (AMD EPYC), summing to 2.9 min.", "r²SCAN single point with band energies (9 atoms, 4×4×4 k-mesh, bands at 1 k-point): 5 s on 4 vCPUs (Intel Xeon).", "HSE06 single point (9 atoms, 4×4×4 k-mesh): 8 s on 16 vCPUs (AMD EPYC).", "HSE06 single point, 3 runs (cell with vacuum): from 27 s (27 atoms, 9 k-points) to 65 s (54 atoms, 3 k-points) on 16 vCPUs (AMD EPYC), summing to 2.1 min.", "Together these used 4.6 vCPU-hours.", "These runs were for 3 cuts of its faces together."]}}